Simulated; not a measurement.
{"formula": "NbFe2Ru", "space_group": "F-43m", "property": "magnetic moments under pressure", "method": {"name": "r²SCAN, from cells of slightly less and more volume with the shape and atoms relaxed, at 0 K", "program": "dft", "known_error": "In our tests of r²SCAN on three strongly magnetic metals, the net moment's fall with pressure was within 12% of the measured one in two of them, but three times too small in YFe₂, and in 29 crystals whose d ln m/d ln V was 1 or more, another meta-GGA found no magnetic order in half, and typically differed by a factor of two in the rest."}, "notes": ["The remaining notes are on the crystal's structure and ground state.", "r²SCAN puts the magnetic metals Cr, Fe and Co too low in energy beside many of their compounds, so one that has been made can seem unstable, most of all where that element is among its competing phases.", "r²SCAN can give a metal moments that are too large, or that the real one lacks, and can choose the wrong order."], "values": {"log_moment_slope_with_log_volume": 1.0, "hydrostatic_bulk_modulus_GPa": 208}, "structure": {"cell": {"a": 6.048}, "sites": [["Nb", "4a", 0, 0, 0], ["Fe", "4b", 0.5, 0.5, 0.5], ["Fe", "4c", 0.25, 0.25, 0.25], ["Ru", "4d", 0.75, 0.75, 0.75]], "relaxed_in": "r²SCAN", "starting_structure": "a calculated one from the Open Quantum Materials Database"}, "ground_state": {"method": "r²SCAN", "program": "dft", "energy_above_hull_meV_per_atom": 69, "magnetic_order": "ferromagnetic"}, "notes_on_the_results": {"notes": ["With 2% less and more volume (steps of 0.02 in ln V), and the shape and atoms relaxed, in the same magnetic order, the pressure changes by +4.37 and −3.94 GPa, which is a bulk modulus of 208 GPa.", "The integral of the spin density's size, which is 1.69 μB per atom, changes by −1.89% when squeezed and by +2.12% when stretched, so d ln m/d ln V is 1.00. The net moment changes by −0.028 and +0.036 μB per formula unit."]}, "run_times": {"this_property": ["r²SCAN relaxation in a fixed cell, 3 runs (4 atoms, 16×16×16 k-mesh, spin-polarised, 1 step): 9 to 13 s each on 16 vCPUs (Intel Xeon), summing to 32 s."]}}